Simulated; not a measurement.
{"formula": "ZrPd9Cu2", "space_group": "P4/mmm", "property": "electric field gradients and quadrupole couplings", "method": {"name": "r²SCAN", "program": "our DFT code", "known_error": "In our tests on 74 crystals, 83 quadrupole couplings of various elements lay typically 10% from the measured ones, and within 25% four times in five, though small ones can be far off."}, "notes": ["The gradients are for atoms at rest. Vzz is the tensor's principal value of largest size. A coupling is the size of eQVzz/h, for the isotope's tabulated quadrupole moment Q (Stone, IAEA, INDC(NDS)-0833, 2021). A site's number counts its element's sites in the structure's order."], "caution": "Some of these results are doubtful; see the notes after them.", "structure": {"cell": {"a": 3.932, "c": 11.508}, "sites": [["Zr", "1a", 0, 0, 0], ["Pd", "1c", 0.5, 0.5, 0], ["Pd", "2e", 0, 0.5, 0.5], ["Pd", "2h", 0.5, 0.5, 0.3368], ["Pd", "4i", 0, 0.5, 0.1735], ["Cu", "2g", 0, 0, 0.3413]], "relaxed_in": "r²SCAN", "starting_structure": "a calculated one from the Alexandria database"}, "values": {"sites": {"Zr": {"Vzz_1e21_V_per_m2": -1.31, "asymmetry": 0.0, "isotope": "91Zr", "quadrupole_coupling_size_MHz": 5.56, "highest_NQR_line_MHz": 1.67}, "Pd1": {"Vzz_1e21_V_per_m2": -11.0, "asymmetry": 0.0, "isotope": "105Pd", "quadrupole_coupling_size_MHz": 176, "highest_NQR_line_MHz": 52.7}, "Pd2": {"Vzz_1e21_V_per_m2": -0.54, "asymmetry": 0.29, "isotope": "105Pd", "quadrupole_coupling_size_MHz": 8.59, "highest_NQR_line_MHz": 2.54}, "Pd3": {"Vzz_1e21_V_per_m2": 0.81, "asymmetry": 0.0, "isotope": "105Pd", "quadrupole_coupling_size_MHz": 13.0, "highest_NQR_line_MHz": 3.89}, "Pd4": {"Vzz_1e21_V_per_m2": -5.61, "asymmetry": 0.35, "isotope": "105Pd", "quadrupole_coupling_size_MHz": 89.5, "highest_NQR_line_MHz": 26.3}, "Cu": {"Vzz_1e21_V_per_m2": 0.01}}}, "ground_state": {"method": "r²SCAN", "program": "our DFT code", "energy_above_hull_meV_per_atom": 39, "magnetic_order": "none"}, "notes_on_the_results": {"notes": ["At Cu, a coarser mesh of k-points changes the gradient by 213%.", "By Löwdin's projections, Cu's d orbitals hold 9.77 electrons, and dxy + dx²−y² − (dxz + dyz)/2 − dz² is 0.00, with z along the axis of Vzz. These counts move charge from anions to cations, so they compare only between sites with like neighbours, and to about 0.03 electron. A positive imbalance makes Vzz more positive, but uneven p orbitals, which aren't counted, often outweigh it.", "The gradient at Pd1, Pd2, Pd3 and Pd4 is what is left of large parts that cancel. In our repeats of gradients over 0.3 × 10²¹ V/m² that passed our other checks, our DFT code's and VASP's sizes differed by over a quarter at 3 of 36 sites of Pd and 12 of 55 of Pt.", "At Zr, Pd1, Pd2, Pd3 and Pd4, a coarser mesh of k-points may change the gradient by up to a quarter, or by 0.04 × 10²¹ V/m² where it is small.", "At Cu the asymmetry comes out as 0.00, with Vzz along c, and 63Cu's coupling and highest NQR line as 0.06 and 0.03 MHz. Only Vzz is given as a value, and it shows only that the gradient is near zero, since in a metal so small a one may be mostly the k-mesh's noise."]}, "run_times": {"this_property": ["Our DFT code, r²SCAN single point with electric field gradients (12 atoms, 1,024 k-points): 9 s on 16 vCPUs (AMD EPYC).", "Our DFT code, r²SCAN single point with electric field gradients (12 atoms, 486 k-points): 56 s on 4 vCPUs (Intel Xeon).", "Our DFT code, r²SCAN single point (12 atoms, 486 k-points): 78 s on 4 vCPUs (Intel Xeon).", "Together these used 11 vCPU-minutes."]}}